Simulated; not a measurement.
{"formula": "Tb2Si2O7", "space_group": "P-1", "property": "surface energy and band edges", "of": {"face": "(0 0 1)", "terminations": ["O, with 2 O at 0.12 Å beneath it as cut", "O, with 2 O at 0.30 Å beneath it as cut"]}, "method": {"name": "r²SCAN on a slab, with HSE06 for the band edges that are marked so", "program": "our DFT code", "known_error": "In our tests on ten faces, ionisation energies were on average 0.4 eV off in HSE06 and 0.8 in r²SCAN, and up to 1.1 and 1.7 too low (MgO), and seven faces' affinities 0.3 and 0.4 eV off on average, and up to 0.9 and 1.2; the surface energy is untested."}, "notes": ["The cut parts groups that share a corner in the crystal, and leaves the bridging O on only one of them. Such a face may bond again in a way that wasn't found, and lie much lower.", "The band edges are the crystal's own, and leave out the face's states in the gap, which either side may hold.", "The cut breaks 11.3 Tb–O (2.20 to 2.54 Å) and 2.3 Si–O (1.73 Å) bonds per nm², for the two new faces together.", "The slab's two sides differ, so its energy and stress are their means, and any pair of numbers is in the order of the terminations.", "The band edges leave out the 4f levels of Tb, which may really lie in the gap and set the ionisation energy or the affinity.", "The slab is bare and stoichiometric. A learned potential (PET-OMat) chose its cut and starting positions, from which r²SCAN relaxed it, with its middle held. A reconstruction may have been missed.", "The remaining notes are on the crystal's structure and ground state.", "Tb is calculated as trivalent, with its 4f electrons held in the core, so their moment and levels are left out. Its PAW file is pslibrary's, regenerated with an added f projector that was set by agreement with VASP.", "Tb's filled 4f level can really lie above the anions' bands, and narrow the gap greatly.", "The gap in r²SCAN is usually too narrow, unless a real 4f level lies inside it."], "caution": "Some of these results are doubtful; see the notes after them.", "values": {"mean_surface_energy_J_per_m2": 0.9, "ionisation_energy_eV": [6.59, 7.72], "electron_affinity_eV": [1.2, 2.33], "ionisation_energy_hse06_eV": [7.35, 8.52], "electron_affinity_hse06_eV": [0.89, 2.07], "filled_surface_states_above_valence_top_eV": 0.53, "empty_surface_states_below_conduction_bottom_eV": 0.32, "mean_tensile_surface_stress_averaged_over_directions_N_per_m": 2.4, "outer_atoms_move_out_from_slab_middle_A": [{"O": -0.16}, {"O": -0.33}]}, "structure": {"cell": {"a": 6.628, "b": 6.655, "c": 12.049, "alpha": 94.2, "beta": 90.87, "gamma": 91.72}, "sites": [["Tb", "2i", 0.0513, 0.326, 0.1158], ["Tb", "2i", 0.1171, 0.0886, 0.3591], ["Tb", "2i", 0.3268, 0.8264, 0.1085], ["Tb", "2i", 0.369, 0.225, 0.632], ["Si", "2i", 0.1451, 0.6249, 0.3821], ["Si", "2i", 0.1549, 0.1503, 0.8839], ["Si", "2i", 0.3766, 0.7281, 0.5955], ["Si", "2i", 0.4886, 0.6676, 0.8254], ["O", "2i", 0.0009, 0.3347, 0.918], ["O", "2i", 0.0018, 0.9894, 0.8145], ["O", "2i", 0.0358, 0.2301, 0.5733], ["O", "2i", 0.0745, 0.4174, 0.3139], ["O", "2i", 0.2273, 0.9075, 0.6228], ["O", "2i", 0.2308, 0.0856, 0.0035], ["O", "2i", 0.2877, 0.7789, 0.314], ["O", "2i", 0.2885, 0.5747, 0.4909], ["O", "2i", 0.3015, 0.7094, 0.9064], ["O", "2i", 0.3482, 0.2114, 0.8137], ["O", "2i", 0.3565, 0.4879, 0.1261], ["O", "2i", 0.3784, 0.1385, 0.2108], ["O", "2i", 0.4001, 0.5733, 0.696], ["O", "2i", 0.4155, 0.1717, 0.4458]], "relaxed_in": "r²SCAN", "starting_structure": "a measured one from the Crystallography Open Database", "slab": {"atoms": 88, "thickness_A": 24.0, "surface_cell": {"a": 6.63, "b": 6.66, "gamma": 91.7}}}, "ground_state": {"method": "r²SCAN", "program": "our DFT code", "energy_above_hull_meV_per_atom": 0, "magnetic_order_without_4f_moments": "none"}, "notes_on_the_results": {"notes": ["Relaxing forms new Si–O bonds of 1.69 Å in place of severed ones.", "It moves Si atoms by up to 1.4 Å, so the values are of a face that has rearranged, and may no longer end as it was cut.", "Another cut of this face gives 1.1 J/m²."]}, "run_times": {"this_property": ["The learned potential PET-OMat, first guess at the structure, which DFT may not use (44 atoms): 22 s on 4 vCPUs (AMD EPYC).", "The learned potential PET-OMat, screening and relaxations of candidate slabs, 4 runs: from 4.2 min (at most 128 atoms, 1 face) to 14 min (at most 200 atoms, 6 faces) on 16 vCPUs (AMD EPYC), summing to 34 min.", "Our DFT code, r²SCAN relaxation in a fixed cell, 10 runs (cell with vacuum): from 29 s (44 atoms, 9 k-points, 5 steps) to 2.9 min (132 atoms, 6 k-points, 7 steps) on 16 vCPUs, summing to 14 min.", "Our DFT code, r²SCAN single point, 17 runs: from 15 s (88 atoms, 2 k-points, cell with vacuum) to 2.0 min (132 atoms, 8 k-points, cell with vacuum) on 16 vCPUs, summing to 14 min.", "Our DFT code, r²SCAN single point, 2 runs (44 atoms, 4 k-points, cell with vacuum): 29 to 32 s each on 4 vCPUs (Intel Xeon).", "Our DFT code, r²SCAN single point with band energies, 7 runs: from 10 s (44 atoms, 18 k-points, bands at 1 k-point) to 5.0 min (132 atoms, 8 k-points, bands at 17 k-points, cell with vacuum) on 16 vCPUs, summing to 15 min.", "Our DFT code, HSE06 single point with band energies (44 atoms, 12 k-points, bands at 1 k-point): 7.2 min on 16 vCPUs (Intel Xeon).", "Our DFT code, HSE06 single point, 3 runs (88 atoms, 2 k-points, cell with vacuum): 13 to 19 min each on 32 vCPUs (Intel Xeon), summing to 44 min.", "Our DFT code, HSE06 single point, 2 runs (44 atoms, 4 k-points, cell with vacuum): 5.5 to 14 min each on 16 vCPUs (Intel Xeon).", "Together these used 51 vCPU-hours.", "These runs were for 5 cuts of its faces together."]}}